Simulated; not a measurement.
{"formula": "CsK5Ru2O9", "space_group": "Pnma", "property": "Mössbauer parameters", "of": {"nucleus": "99Ru"}, "method": {"name": "r²SCAN", "program": "dft", "known_error": "In our tests its isomer shifts missed 11 measured ones by 0.06 mm/s on average, of a range of 1.9."}, "notes": ["The parameters are for atoms at rest. Velocities are for the γ ray of 89.4 keV. The coupling is eQVzz, for the excited level's tabulated quadrupole moment Q of +231 mb (Stone, IAEA, INDC(NDS)-0833, 2021). A site's number counts its element's sites in the structure's order.", "The hyperfine field rests on the calculated magnetic order, leaves out its orbital and dipolar parts, which can be as large, and isn't given as a value. In our tests on two oxides, with parallel spins, it was 0.9 and 2.9 times the measured one.", "The isomer shift is against Ru metal, from the density at the nucleus by a straight line that is fitted to the measured shifts of 11 sites. Four of those are complex ions, which we calculated in salts of our own choice. We haven't compared this nucleus's calculated couplings with measured ones.", "The gradients are those of the magnetic state, whose order, uneven filling of the orbitals or slight distortion can give a site a gradient or an asymmetry that the structure's symmetry forbids.", "The gradient at Ru depends on how its open d shell is filled, which spin–orbit coupling, left out here, can change. In our tests on four salts of Fe with nearly degenerate d orbitals, the splittings were mostly 1.6 to 3 times too large.", "The remaining notes are on the crystal's structure and ground state.", "r²SCAN can choose the wrong magnetic order, or give one to a crystal that really has none."], "caution": "The crystal's structure or ground state is in some doubt; see the notes after the results.", "structure": {"cell": {"a": 17.025, "b": 8.223, "c": 9.077}, "sites": [["Cs", "4c", 0.2277, 0.25, 0.2436], ["K", "4c", 0.4784, 0.25, 0.7469], ["K", "8d", 0.0998, 0.0036, 0.5343], ["K", "8d", 0.1026, 0.5128, 0.9785], ["Ru", "4c", 0.0069, 0.25, 0.2517], ["Ru", "4c", 0.2457, 0.25, 0.8002], ["O", "4c", 0.0026, 0.25, 0.4657], ["O", "4c", 0.0102, 0.25, 0.038], ["O", "4c", 0.1469, 0.25, 0.736], ["O", "4c", 0.3144, 0.25, 0.6558], ["O", "4c", 0.4002, 0.25, 0.2538], ["O", "8d", 0.0596, 0.0599, 0.2551], ["O", "8d", 0.2439, 0.5777, 0.4176]], "relaxed_in": "r²SCAN", "starting_structure": "a calculated one from the Materials Project"}, "values": {"sites": {"Ru1": {"isomer_shift_mm_per_s": 0.39, "quadrupole_coupling_mm_per_s": -2.16, "Vzz_1e21_V_per_m2": -27.9, "asymmetry": 0.0, "Vzz_axis": "along c (towards a neighbouring O)", "contact_hyperfine_field_T": null}, "Ru2": {"isomer_shift_mm_per_s": 0.44, "quadrupole_coupling_mm_per_s": 0.03, "Vzz_1e21_V_per_m2": 0.37, "asymmetry": 0.44, "Vzz_axis": "towards a neighbouring O", "contact_hyperfine_field_T": null}}, "mean_isomer_shift_mm_per_s": 0.42}, "ground_state": {"method": "r²SCAN", "program": "dft", "energy_above_hull_meV_per_atom": 0, "magnetic_order": "antiferromagnetic", "kind_of_order_is_decided_in_this_method": false}, "notes_on_the_results": {"notes": ["At Ru1 the calculation gives a contact hyperfine field of size 29.9 T.", "At Ru2 the calculation gives a contact hyperfine field of size 30.9 T.", "By Löwdin's projections, Ru1's d orbitals hold 5.98 electrons, and dxy + dx²−y² − (dxz + dyz)/2 − dz² is −0.37, with z along the axis of Vzz; Ru2's d orbitals hold 5.99 electrons, and dxy + dx²−y² − (dxz + dyz)/2 − dz² is +0.11, with z along the axis of Vzz. These counts move charge from anions to cations, so they compare only between sites with like neighbours, and to about 0.03 electron. A positive imbalance makes Vzz more positive, but uneven p orbitals, which aren't counted, often outweigh it.", "The remaining notes are on the crystal's structure and ground state.", "The magnetic order is undecided, since the lowest states are too close to rank with confidence.", "Without a U, the gap in r²SCAN of a compound with moments on an open d shell can be several times too narrow.", "The ground state leaves out spin–orbit coupling, which is strong on Ru, and can change or remove the moments, and with them the order and any gap."]}, "run_times": {"this_property": ["r²SCAN single point with electric field gradients (68 atoms, 36 k-points, spin-polarised): 4.6 min on 16 vCPUs (AMD EPYC).", "r²SCAN single point (68 atoms, 36 k-points, spin-polarised): 5.7 min on 16 vCPUs (AMD EPYC).", "Together these used 2.8 vCPU-hours."]}}